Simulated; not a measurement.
{"formula": "CaPt2Ge2", "space_group": "P4/nmm", "property": "relaxed structure and formation energy", "method": {"name": "r²SCAN", "program": "our DFT code", "known_error": "On alloys and other crystals with few anions or none in our tests, it missed measured formation enthalpies by 0.05 eV per atom and volumes by 1.5% on average. Its competing phases and elements may have used one too. Put on one zero, their energies agreed within 0.13 meV per atom in nine of ten, but about one magnetic run in fifty ended in another state."}, "notes": ["The values with spin–orbit coupling rest on a further run, with no atom moved. All the others leave it out. In our tests on six compounds, our DFT code and VASP differed by 0.01 eV per atom on average in the coupling's effect on the formation energy.", "The hull is built from a list of measured and predicted phases of these elements, in the same method. Most of those were relaxed by a learned potential and then loosely by DFT, which in a few left the potential's cell as it was.", "In our tests the cohesive energies of 22 transition metals missed by 0.4 eV per atom on average, and a compound carries its elements' errors in proportion.", "The states at the Fermi level are averaged over about 0.1 eV.", "A label such as Pt1 counts that element's sites, in the structure's order.", "The formation energy is relative to fcc Ca, fcc Pt and diamond Ge."], "caution": "Some of these results are doubtful; see the notes after them.", "values": {"formation_energy_eV_per_atom": -0.832, "energy_above_hull_meV_per_atom": 15, "cohesive_energy_eV_per_atom": 5.07, "band_gap_eV": 0.0, "states_at_fermi_level_per_eV_per_atom": 0.41, "unenhanced_sommerfeld_coefficient_mJ_per_K2_per_mol_of_atoms": 0.98, "density_g_per_cm3": 10.18, "volume_Å3_per_atom": 18.78, "magnetic_order": "none", "formation_energy_with_spin_orbit_eV_per_atom": -0.813, "band_gap_with_spin_orbit_eV": 0.0, "states_at_fermi_level_with_spin_orbit_per_eV_per_atom": 0.42, "dimensions_of_bonding": 3, "is_polar": false, "nearest_neighbours_Å": {"Pt–Ge": 2.46, "Ca–Pt": 3.28}, "neighbours": {"Ca": "8 Pt (4 at 3.28 and 4 at 3.34 Å) and 8 Ge (4 at 3.28 and 4 at 3.31 Å) [1 more Ge at 3.88 Å]", "Pt1": "4 Ge at 2.52 Å, 4 Pt at 3.04 Å and 4 Ca at 3.34 Å", "Pt2": "5 Ge (1 at 2.46 and 4 at 2.51 Å) and 4 Ca at 3.28 Å", "Ge1": "4 Pt at 2.51 Å, 4 Ge at 3.04 Å and 4 Ca at 3.31 Å [distorted cuboctahedron]", "Ge2": "5 Pt (1 at 2.46 and 4 at 2.52 Å) and 4 Ca at 3.28 Å [1 more Ca at 3.88 Å]"}, "lowest_mixture_of_other_formulas": [{"formula": "Ca4Pt7Ge6", "space_group": "Im-3m", "share_of_atoms": 0.773, "formation_energy_eV_per_atom": -0.893, "structure_is_by_analogy": true}, {"formula": "Pt2Ge3", "space_group": "Pnma", "share_of_atoms": 0.136, "formation_energy_eV_per_atom": -0.408, "structure_is_from": "the Materials Project"}, {"formula": "Ca2Pt3Ge5", "space_group": "Ibam", "share_of_atoms": 0.091, "formation_energy_eV_per_atom": -0.736, "structure_is_from": "OQMD"}], "energy_above_that_mixture_meV_per_atom": -19}, "structure": {"origin_choice": 2, "cell": {"a": 4.302, "c": 10.151}, "sites": [["Ca", "2c", 0.25, 0.25, 0.2521], ["Pt", "2a", 0.75, 0.25, 0], ["Pt", "2c", 0.25, 0.25, 0.6274], ["Ge", "2b", 0.75, 0.25, 0.5], ["Ge", "2c", 0.25, 0.25, 0.8699]], "relaxed_in": "r²SCAN", "before_relaxation": {"source": "a calculated one from the Materials Project", "space_group": "P2_1", "cell": {"a": 4.244, "b": 4.302, "c": 10.412, "beta": 90.1}, "sites": [["Ca", "2a", 0.2477, 0, 0.2486], ["Pt", "2a", 0.2474, 0.0091, 0.8662], ["Pt", "2a", 0.2614, 0.4876, 0.5008], ["Ge", "2a", 0.2403, 0.9899, 0.6317], ["Ge", "2a", 0.2534, 0.5106, 0.9973]]}}, "notes_on_the_results": {"notes": ["DFT reaches this structure both by itself and after a learned potential has taken the relaxation's first steps. No distortion of lower symmetry was looked for, except any that an order of spins or orbitals brings, so the crystal may be unstable against one.", "In a separate calculation of its elastic constants at 0 K, a strain lowered the structure's energy, so it came out mechanically unstable. These values are for it undistorted.", "The crystal's relaxation began in space group P2_1 with 10 atoms in the primitive cell, and ended within 0.03 Å of the higher symmetry of space group P4/nmm.", "The crystal lies 15 meV per atom above another structure of this formula, one from OQMD in space group P2_1/c. That structure has a formation energy of −0.848 eV per atom and 18.9 Å³ per atom, and is listed with 20 atoms in its primitive cell. On its own mesh of k-points, that structure's gap is zero in r²SCAN.", "No lower state came from starting with parallel or opposed spins."]}, "run_times": {"relaxation_and_ground_state": ["Our DFT code, r²SCAN single point, 10 runs (10 atoms): from 7 s (192 k-points, light settings) to 22 s (60 k-points, spin-polarised) on 4 vCPUs (AMD EPYC), summing to 2.4 min.", "Our DFT code, r²SCAN single point, 3 runs (20 atoms, spin-polarised, light settings): from 13 s (100 k-points) to 16 s (96 k-points) on 16 vCPUs (AMD EPYC), summing to 44 s.", "Our DFT code, r²SCAN relaxation, 3 runs (10 atoms): from 12 s (486 k-points, 5 steps) to 27 s (196 k-points, 8 steps) on 16 vCPUs (AMD EPYC), summing to 52 s.", "Our DFT code, r²SCAN single point with band energies (10 atoms, 256 k-points, bands at 126 k-points): 9 s on 16 vCPUs (AMD EPYC).", "Our DFT code, r²SCAN single point with density of states (10 atoms, 147 k-points, 1,176-point k-mesh for the density of states): 20 s on 4 vCPUs (AMD EPYC).", "Our DFT code, r²SCAN+SOC single point with density of states (10 atoms, 147 k-points, 1,176-point k-mesh for the density of states): 91 s on 16 vCPUs (Intel Xeon).", "Together these used 63 vCPU-minutes."]}}